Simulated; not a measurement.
{"formula": "ZrBr2", "space_group": "P-1", "property": "Bader charges", "method": {"name": "r²SCAN+rVV10, with Bader's analysis of the density", "program": "our DFT code", "known_error": "In our tests on over 100 crystals, our DFT code's and VASP's mean charges of an element differed by 0.01 e in the median, and by about 0.3 e at most, in perchlorates, where our DFT code's match a calculation with all the electrons."}, "notes": ["Sites are numbered by element in the order of the structure's list, and are given only where an element's atoms differ by 0.05 e or more.", "A Bader charge is not an oxidation state: in a salt it's usually smaller, and in an alloy it also counts how the atoms share the space.", "Our own script averages the atoms' charges, and gives any maximum of the density on a bond between two like atoms of a non-metal or metalloid to those atoms.", "The remaining notes are on the crystal's structure and ground state.", "r²SCAN+rVV10 can choose the wrong magnetic order, or give one to a crystal that really has none."], "caution": "The crystal's structure or ground state is in some doubt; see the notes after the results.", "values": {"mean_charges_e": {"Zr": 1.3, "Br": -0.65}, "charges_of_unlike_sites_e": {"Zr1": 1.37, "Zr2": 1.33, "Zr3": 1.21, "Br1": -0.7, "Br2": -0.63, "Br3": -0.68, "Br4": -0.67, "Br5": -0.62, "Br6": -0.62}, "mean_basin_volumes_Å3": {"Zr": 16.9, "Br": 32.9}}, "structure": {"cell": {"a": 8.362, "b": 8.45, "c": 8.517, "alpha": 107.44, "beta": 107.61, "gamma": 107.09}, "sites": [["Zr", "2i", 0.0339, 0.1042, 0.3046], ["Zr", "2i", 0.1024, 0.3068, 0.0351], ["Zr", "2i", 0.2636, 0.0297, 0.0882], ["Br", "2i", 0.0796, 0.2315, 0.6859], ["Br", "2i", 0.151, 0.4612, 0.3804], ["Br", "2i", 0.2362, 0.6924, 0.0816], ["Br", "2i", 0.3134, 0.9238, 0.7774], ["Br", "2i", 0.379, 0.1473, 0.4501], ["Br", "2i", 0.4558, 0.3762, 0.1496]], "relaxed_in": "r²SCAN+rVV10", "starting_structure": "a calculated one from the Materials Project"}, "ground_state": {"method": "r²SCAN+rVV10", "program": "our DFT code", "energy_above_hull_meV_per_atom": 60, "magnetic_order": "antiferromagnetic", "kind_of_order_is_decided_in_this_method": false}, "notes_on_the_results": {"notes": ["The remaining notes are on the crystal's structure and ground state.", "The crystal's relaxation began in space group R-3 with 18 atoms in the primitive cell, and didn't keep that symmetry.", "The crystal lies 60 meV per atom above another structure of this formula, one from our own calculations in space group R3m.", "Against the structure on which the magnetic orders were first compared, the lowest one's relaxation strains the crystal by up to 1.2% and shifts atoms by up to 0.23 Å.", "Where a spin is spread over several atoms, as here, the gap in r²SCAN+rVV10 was typically about half of HSE06's in our tests."]}, "run_times": {"this_property": ["Our DFT code, r²SCAN+rVV10 single point with Bader charges (18 atoms, 96 k-points, spin-polarised): 2.9 min on 16 vCPUs (AMD EPYC)."]}}